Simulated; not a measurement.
{"formula": "Mn3Pd12Cu", "space_group": "P4/mmm", "property": "relaxed structure and formation energy", "method": {"name": "r²SCAN", "program": "dft", "known_error": "On magnetic metals in our tests, it missed measured formation enthalpies by 0.08 eV per atom and volumes by 2% on average. Its competing phases and elements may have used any of our builds. Put on one zero, their energies agreed within 0.13 meV per atom in nine of ten, but about one magnetic run in fifty ended in another state."}, "notes": ["A learned potential took the relaxation's first steps, and DFT finished it. No distortion of lower symmetry was looked for, except any that an order of spins or orbitals brings, so the crystal may be unstable against one.", "The hull is built from a list of measured and predicted phases of these elements, in the same method. Most of those were relaxed by a learned potential and then loosely by DFT, which in a few left the potential's cell as it was.", "In our tests the cohesive energies of 22 transition metals missed by 0.4 eV per atom on average, and a compound carries its elements' errors in proportion.", "The states at the Fermi level are averaged over about 0.1 eV.", "A label such as Mn1 counts that element's sites, in the structure's order.", "The formation energy is relative to antiferromagnetic δ-Mn (lower in r²SCAN than its usual form), fcc Pd (ferromagnetic in r²SCAN, unlike the real metal; the moments lower that metal by about 10 meV per Pd atom) and fcc Cu.", "Our list of phases has no other structure of this formula, so none was compared.", "r²SCAN can give a metal moments that are too large, or that the real one lacks, and can choose the wrong order."], "caution": "Some of these results are doubtful; see the notes after them.", "structure": {"cell": {"a": 3.886, "c": 15.565}, "sites": [["Mn", "1a", 0, 0, 0], ["Mn", "2g", 0, 0, 0.2522], ["Pd", "1c", 0.5, 0.5, 0], ["Pd", "1d", 0.5, 0.5, 0.5], ["Pd", "2h", 0.5, 0.5, 0.2522], ["Pd", "4i", 0, 0.5, 0.1261], ["Pd", "4i", 0, 0.5, 0.3779], ["Cu", "1b", 0, 0, 0.5]], "relaxed_in": "r²SCAN", "before_relaxation": {"source": "a calculated one from the Alexandria database", "space_group": "P4/mmm", "cell": {"a": 3.922, "c": 15.67}, "sites": [["Mn", "1a", 0, 0, 0], ["Mn", "2g", 0, 0, 0.2515], ["Pd", "1c", 0.5, 0.5, 0], ["Pd", "1d", 0.5, 0.5, 0.5], ["Pd", "2h", 0.5, 0.5, 0.2513], ["Pd", "4i", 0, 0.5, 0.1258], ["Pd", "4i", 0, 0.5, 0.3766], ["Cu", "1b", 0, 0, 0.5]]}}, "values": {"formation_energy_eV_per_atom": -0.287, "energy_above_hull_meV_per_atom": 9, "cohesive_energy_eV_per_atom": 4.21, "band_gap_eV": 0.0, "states_at_fermi_level_per_eV_per_atom": 0.88, "unenhanced_sommerfeld_coefficient_mJ_per_K2_per_mol_of_atoms": 2.09, "density_g_per_cm3": 10.64, "volume_Å3_per_atom": 14.69, "magnetic_order": "antiferromagnetic", "kind_of_order_is_decided_in_this_method": false, "net_moment_μB_per_formula_unit": 0.0, "dimensions_of_bonding": 3, "is_polar": false, "nearest_neighbours_Å": {"Pd–Cu": 2.72, "Pd–Pd": 2.72, "Mn–Pd": 2.75}, "neighbours": {"Mn1 and Mn2": "12 Pd at 2.75 to 2.76 Å [cuboctahedron]", "Pd1, Pd3 and Pd4": "4 Mn at 2.75 to 2.76 Å and 8 Pd at 2.75 to 2.76 Å [cuboctahedron]", "Pd2": "8 Pd at 2.72 Å and 4 Cu at 2.75 Å [cuboctahedron]", "Pd5": "8 Pd (2 at 2.72, 4 at 2.75 and 2 at 2.76 Å), 2 Cu at 2.72 Å and 2 Mn at 2.76 Å [cuboctahedron]", "Cu": "12 Pd (8 at 2.72 and 4 at 2.75 Å) [cuboctahedron]"}, "shortest_distances_of_other_pairs_Å": {"Mn–Cu": 3.86, "Mn–Mn": 3.89, "Cu–Cu": 3.89}, "lowest_mixture_of_other_formulas": [{"formula": "Mn3Pd11", "space_group": "Cmmm", "share_of_atoms": 0.7, "formation_energy_eV_per_atom": -0.321, "structure_is_from": "our own calculations"}, {"formula": "MnPd5", "space_group": "Cmmm", "share_of_atoms": 0.15, "formation_energy_eV_per_atom": -0.261, "structure_is_by_analogy": true}, {"formula": "MnPd6Cu5", "space_group": "P2/m", "share_of_atoms": 0.15, "formation_energy_eV_per_atom": -0.217, "structure_is_from": "OQMD"}], "energy_above_that_mixture_meV_per_atom": 9}, "notes_on_the_results": {"notes": ["The relaxed crystal is itself among the listed phases, one from Alexandria.", "The magnetic order is undecided, since the lowest states are too close to rank with confidence."]}, "run_times": {"relaxation_and_ground_state": ["The learned potential PET-OMat, first guess at the structure, which DFT may not use (16 atoms): 7 s on 4 vCPUs (Intel Xeon).", "r²SCAN single point, 3 runs (16 atoms, spin-polarised): from 14 s (36 k-points) to 41 s (196 k-points, light settings) on 4 vCPUs (AMD EPYC), summing to 92 s.", "r²SCAN single point, 17 runs (spin-polarised): from 11 s (16 atoms, 243 k-points, light settings) to 92 s (32 atoms, 576 k-points) on 16 vCPUs, summing to 8.9 min.", "r²SCAN relaxation, 2 runs (16 atoms, spin-polarised, 4 steps): 22 s (196 k-points) and 69 s (1,152 k-points) on 16 vCPUs (AMD EPYC).", "r²SCAN single point (32 atoms, 324 k-points, spin-polarised): 11 min on 32 vCPUs (Intel Xeon).", "r²SCAN single point with band energies (32 atoms, 576 k-points, bands at 77 k-points, spin-polarised): 2.2 min on 16 vCPUs (AMD EPYC).", "Together these used 9.1 vCPU-hours."]}}